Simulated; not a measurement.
{"formula": "ZrNbN2", "space_group": "Pbcm", "property": "optical response and colour of a metal", "method": {"name": "r²SCAN", "program": "dft", "known_error": "In our tests on 21 metals, its reflectance near 633 nm missed the measured one by 4 percentage points in the median, but by 19 to 28 in copper, TiN and AuAl₂, and in an earlier test by 38 in VN."}, "notes": ["The spectrum is that of independent particles, without local fields or spin–orbit coupling. The free electrons' damping isn't calculated, but taken as 0.1 eV. The transitions between bands are smeared by 0.1 eV, and their lifetimes, which would smooth peaks and dips, are left out.", "A reflectance is a flat surface's at normal incidence, and the colour is that of its mirror reflection in daylight. They and ε are means over polarisations. The film is free-standing and has that mean ε, and the sunlight is AM1.5G. The sphere is far smaller than the wavelength, and a value for a range is a mean over photon energy. The dip is the lowest clear local minimum from 390 to 750 nm, and its place is only rough.", "The lowest plasmon is taken as the first energy at which ε₁ rises through zero with an ε₂ under 2, or under 5 if that zero is sharp. The strongest peak of energy loss can lie far higher."], "structure": {"cell": {"a": 6.158, "b": 5.322, "c": 5.528}, "sites": [["Zr", "4d", 0.1286, 0.0823, 0.25], ["Nb", "4d", 0.3791, 0.586, 0.25], ["N", "4c", 0.382, 0.25, 0], ["N", "4c", 0.8672, 0.25, 0]], "relaxed_in": "r²SCAN", "starting_structure": "a calculated one from the Alexandria database"}, "values": {"unscreened_plasma_energy_of_free_electrons_eV": 3.84, "least_unscreened_plasma_energy_over_polarisations_eV": 1.93, "polarisation_of_plasmon_and_onset": "along c", "lowest_plasmon_eV": 1.79, "interband_onset_eV": null, "width_of_clear_window_above_plasmon_eV": 0.0, "reflectance_percent": {"450 nm": 41, "550 nm": 38, "633 nm": 34, "650 nm": 33}, "permittivity_at_633_nm": {"ε1": 9.6, "ε2": 10}, "dip_in_reflectance": {"wavelength_nm": 670, "reflectance_percent": 32}, "interband_ε2": {"0.5 eV": 25, "0.75 eV": 21, "1 eV": 13, "1.25 eV": 9.7, "1.5 eV": 9.1, "2 eV": 10, "3 eV": 11, "5 eV": 7.9}, "colour_CIELAB": {"L*": 68, "a*": -2, "b*": -3, "C*": 4}, "sunlight_absorbed_by_an_opaque_piece_percent": 52, "daylight_through_a_10_nm_film_percent": 35, "width_of_hyperbolic_range_eV": 0.56, "absorption_of_a_small_sphere_in_water_um2_per_um3": {"400 to 700 nm": 12, "700 to 1350 nm": 10}, "mean_interband_ε2_from_800_to_2500_nm": 15}, "ground_state": {"method": "r²SCAN", "program": "dft", "energy_above_hull_meV_per_atom": 65, "magnetic_order": "none"}, "notes_on_the_results": {"notes": ["The free electrons' plasma energy is 3.84 eV (1.9 along a, 3.3 along b and 5.4 along c). The plasmon is given for light polarised along c, where the crystal conducts best. With the transitions between bands, the lowest plasmon lies at 1.79 eV, where that polarisation's ε₁ rises through zero and ε₂, with the free electrons' part, is 1.9. By axis, the lowest plasmons are: none under 8 eV (a zero at 0.32 eV is too damped) along a, none under 8 eV (a zero at 0.84 eV is too damped) along b and 1.79 eV along c.", "Up to 8 eV, the mean ε₂ of the transitions between bands has local peaks of 13 at 2.7 eV and 11 at 6.6 eV. For light polarised along c, the ε₂ of the transitions between bands is already over 1 at 0.3 eV, the lowest energy that is looked at, so no onset is given. It is over 1 at the plasmon, so no clear window, in which it would stay under 1, opens there.", "At 633 nm, by axis, ε is 12 + 13i along a, 14 + 14i along b and 3.3 + 3.0i along c. Depending on the polarisation, it reflects 42% along a, 43% along b and 16% along c, a contrast of 27 points.", "Between 0.5 and 5 eV, a small sphere of it in water absorbs with its most prominent peak at 1.64 eV, where its cross-section for each volume is 34 μm² per μm³ and ε is −3.5 + 1.9i for the polarisation that absorbs most. The sphere's plasmon needs ε₁ near −3.5 and a small ε₂.", "From 1.12 eV to 1.68 eV the crystal is hyperbolic: ε₁ is negative for one polarisation and positive for another, and in both larger in size than ε₂. The loss matters least at 1.48 eV, where ε is 10 + 15i along a, 15 + 11i along b and −7.9 + 2.6i along c. Its lower end is set by the positive ε₁, and just beyond it ε is 8.8 + 8.9i along b. Its upper end is set by the positive ε₁, and just beyond it ε is 15 + 15i along b."]}, "run_times": {"this_property": ["r²SCAN single point with independent-particle optics (16 atoms, 336 k-points, 168-point k-mesh for the optics, 172 bands, k·p interpolation between the k-points): 89 s on 4 vCPUs (AMD EPYC)."]}}